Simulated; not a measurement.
{"formula": "NaICl3", "space_group": "C2/m", "property": "spin–orbit splittings at the band edges", "method": {"name": "r²SCAN with spin–orbit coupling", "program": "dft", "known_error": "In our tests on 11 semiconductors with no atom heavier than tellurium, r²SCAN's split-off energies were typically 5% under the measured ones (in Carrier and Wei, arXiv:cond-mat/0403409), while its gaps are usually too narrow, and its spin splittings have had only one test against measurement (Sakano et al., arXiv:1205.3005)."}, "notes": ["The bands, and so the gap, were made self-consistent with spin–orbit coupling, with no atom moved.", "The crystal has an inversion, which with time reversal keeps every level twofold, so no band's spins are split.", "Coordinates of k are in the reciprocal axes of the conventional cell.", "The remaining notes are on the crystal's structure and ground state.", "The gap of a halide in r²SCAN+rVV10 is typically 25 to 35% too narrow, by our tests."], "caution": "The crystal's structure or ground state is in some doubt; see the notes after the results.", "structure": {"cell": {"a": 7.427, "b": 8.273, "c": 8.562, "beta": 92.32}, "sites": [["Na", "4g", 0, 0.2334, 0], ["I", "4i", 0.4087, 0, 0.654], ["Cl", "4i", 0.2613, 0, 0.9681], ["Cl", "8j", 0.0948, 0.1989, 0.3228]], "relaxed_in": "r²SCAN+rVV10", "starting_structure": "a calculated one from the Alexandria database"}, "values": {"r²SCAN_gap_without_the_coupling_eV": 1.39, "r²SCAN_gap_with_the_coupling_eV": 1.35, "valence_top_at": "near k = (0, 0.5, 0.5)", "conduction_bottom_at": "Γ", "valence_spin_splitting_meV": 0, "valence_spin_splitting_coefficient_α_eV_Å": 0, "conduction_spin_splitting_meV": 0, "conduction_spin_splitting_coefficient_α_eV_Å": 0}, "ground_state": {"method": "r²SCAN+rVV10", "program": "dft", "energy_above_hull_meV_per_atom": 36, "magnetic_order": "none"}, "notes_on_the_results": {"notes": ["Without the coupling, neither edge is a threefold level that lies clear of the other bands, so no split-off energy is given.", "The remaining notes are on the crystal's structure and ground state.", "The crystal's relaxation moved far from the starting structure.", "The crystal's relaxation began in space group P-1 with 10 atoms in the primitive cell, and ended within 0.03 Å of the higher symmetry of space group C2/m."]}, "run_times": {"this_property": ["r²SCAN single point (10 atoms, 36 k-points): 12 s on 4 vCPUs (Intel Xeon).", "r²SCAN single point (10 atoms, 150 k-points): 9 s on 16 vCPUs (Intel Xeon).", "r²SCAN single point with band energies, 2 runs (10 atoms, 36 k-points): 6 s (bands at 143 k-points) and 6 s (bands at 91 k-points) on 16 vCPUs (Intel Xeon).", "r²SCAN single point with band energies (10 atoms, 36 k-points, bands at 15 k-points): 9 s on 4 vCPUs (Intel Xeon).", "r²SCAN+SOC single point with band energies (10 atoms, 36 k-points, with a search for the band edges over many further k-points): 7 s on 16 vCPUs (Intel Xeon).", "Together these used 8.9 vCPU-minutes."]}}